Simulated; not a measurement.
{"formula": "Sb2O5", "space_group": "C2/c", "property": "relaxed structure and ground state", "method": {"name": "BEEF-vdW", "program": "VASP 6.6.1", "in_general": "The crystal is relaxed with density functional theory in VASP, a plane-wave PAW code, using BEEF-vdW, a nonlocal van der Waals functional that was trained on molecules, solids and surfaces, with spin. DFT starts from a learned potential's guess (PET-MAD or PET-OMat) where that lies near the starting structure, and from the starting structure too where the guess goes far. A few collinear magnetic orders are tried wherever a moment survives, and the relaxation keeps the starting symmetry unless such an order lowers it. All this is at 0 K, for perfectly ordered crystals, without zero-point energy, spin–orbit coupling or a Hubbard U. VASP gives the energies, forces and stresses, and our own optimiser moves the atoms and the cell, with the stress corrected for the finite cutoff.", "caveats": ["This is the usual monoclinic Sb₂O₅. An early report has it as cubic."]}, "values": {"volume_Å3_per_atom": 12.22, "density_g_per_cm3": 6.28, "formation_energy_eV_per_atom": -1.182, "band_gap_eV": 0.53, "least_direct_gap_eV": 0.6, "magnetic_order": "none"}, "structure": {"cell": {"a": 12.927, "b": 4.92, "c": 5.533, "beta": 103.46}, "sites": [["Sb", "8f", 0.1381, 0.2382, 0.2829], ["O", "4e", 0, 0.4167, 0.25], ["O", "8f", 0.1021, 0.087, 0.9515], ["O", "8f", 0.2023, 0.4202, 0.6231]], "relaxed_in": "BEEF-vdW", "starting_structure": "a measured one from the Crystallography Open Database", "before_relaxation": {"space_group": "C2/c", "cell": {"a": 12.646, "b": 4.782, "c": 5.425, "beta": 103.91}, "sites": [["Sb", "8f", 0.1378, 0.2409, 0.2798], ["O", "4e", 0, 0.4194, 0.25], ["O", "8f", 0.1029, 0.0853, 0.949], ["O", "8f", 0.2029, 0.4201, 0.6248]]}}, "measured": ["Measured at an unlisted temperature: a = 12.646 Å, b = 4.782 Å, c = 5.425 Å and β = 103.91° (Jansen, Acta Crystallographica B, 1979; COD 9011205). The relaxed volume is 7.5% larger. In the measured cell, the relaxed fractional coordinates put every atom within 0.03 Å of its measured place."], "notes_on_the_results": {"notes": ["Relaxed Sb₂O₅: space group C2/c, 14 atoms in the primitive cell, 12.22 Å³ per atom, 6.28 g/cm³", "Neighbours: Sb has 6 O at 1.93 to 2.15 Å [SbO₆ octahedron, uneven bonds, angles 77 to 96°]. O1 has 2 Sb at 1.96 Å (127° apart). O2 has 2 Sb at 1.93 and 1.96 Å (137° apart). O3 has 3 Sb (1 at 2.08 and 2 at 2.15 Å). The shortest Sb–Sb distance is 3.31 Å.", "Formation energy: −1.182 eV per atom, from rhombohedral Sb (space group R-3m) and O₂ molecules.", "Magnetism: no moments survive from a start with parallel spins.", "Band gap (BEEF-vdW): 0.53 eV, indirect, from a point near k = (0.29, 0, −0.16) to Γ. At their nearest, the two edges' k-points lie 0.21 Å⁻¹ apart. The least direct gap is 0.60 eV, at Γ. Here k is in the reciprocal axes of the conventional cell."]}, "run_times": {"this_calculation": ["VASP, BEEF-vdW single point, 2 runs (14 atoms): 50 s (36 k-points, spin-polarised, light settings) and 2.9 min (120 k-points) on 16 vCPUs.", "The learned potential PET-OMat, finite-difference Hessian to precondition DFT's relaxation (14 atoms): 18 s on 4 vCPUs (AMD EPYC).", "VASP, BEEF-vdW relaxation (14 atoms, 60 k-points, 3 steps): 3.6 min on 16 vCPUs (AMD EPYC).", "VASP, BEEF-vdW single point with band energies (14 atoms, 120 k-points, bands at 281 k-points): 9.0 min on 16 vCPUs (Intel Xeon).", "Together these used 4.4 vCPU-hours."]}}